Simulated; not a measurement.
{"formula": "Eu2ZnAl7", "space_group": "P4mm", "property": "orbital make-up of the electronic states", "method": {"name": "r²SCAN, with Löwdin's projections of the states", "program": "our DFT code", "known_error": "In our tests on 61 crystals, our DFT code and VASP agreed within 0.05 eV on a centre and 1 point on a share nine times in ten, but another choice of orbitals often changes a share by 10 to 60% of itself, and typically moves a centre by 0.1 eV, or by 0.3 for an early metal's d and 0.7 for a metal's p."}, "notes": ["Our DFT code projects the states on free atoms' orbitals, made orthogonal by Löwdin's method, and our own script averages over energy, so counts and shares are approximate.", "A shell's centre is the mean energy of the middle 80% of its filled states, over all its element's atoms, and its marks are the means around their 10% and 90% points. Its count includes its share of the bonds, so a formally empty shell has one too.", "In our tests against measurement (in arXiv:1505.05245 and arXiv:2007.11150), r²SCAN put the d states of Zn and Cd 1.6 to 3.2 eV too high.", "Energies are from the Fermi level, and states are counted down to −12 eV, or −17 for Eu 5d, Zn 3d and Al 3p. A shell may have gaps between its marks, so its centre is a mean and needn't be a level. Weight in a distant band can pull a mark far out, and the centre too.", "Densities of states are of both spins, and are converged to about 5%, except beside narrow peaks and in dips. Those at the Fermi level are averaged over about 0.1 eV, so beside a steep edge they take in its tail.", "The rest of the states lies in shells that aren't named, such as most elements' outer s, or in no orbital, as between the atoms. Most metals' empty p shells aren't projected on, so their neighbours' counts and shares take in part of that weight.", "The d shell of Eu is wide enough to take in part of the neighbours' states, so its weight in the filled states and at the Fermi level can be too high.", "These states are calculated without spin–orbit coupling, which would split Eu 4f.", "The remaining notes are on the crystal's structure and ground state.", "r²SCAN puts Eu's filled 4f levels too high, which narrows the gap of a compound of divalent Eu or closes it, and its volume can be 5% too small.", "r²SCAN can choose the wrong magnetic order in a metal."], "structure": {"cell": {"a": 4.267, "c": 11.218}, "sites": [["Eu", "1a", 0, 0, 0], ["Eu", "1b", 0.5, 0.5, 0.5001], ["Zn", "1a", 0, 0, 0.3856], ["Al", "1a", 0, 0, 0.6054], ["Al", "1b", 0.5, 0.5, 0.1144], ["Al", "1b", 0.5, 0.5, 0.887], ["Al", "2c", 0.5, 0, 0.2559], ["Al", "2c", 0.5, 0, 0.7473]], "relaxed_in": "r²SCAN", "starting_structure": "a guess, made by putting other elements into another crystal's structure, and relaxing or resizing it with learned potentials"}, "values": {"filled_shells": {"Eu 5d": {"electrons_per_atom": 1.9, "centre_eV": -2.79, "lower_mark_eV": -7.1, "upper_mark_eV": -0.6}, "Eu 4f": {"electrons_per_atom": 6.8, "centre_eV": -0.49, "lower_mark_eV": -0.6, "upper_mark_eV": -0.4}, "Zn 3d": {"electrons_per_atom": 9.9, "centre_eV": -7.85, "lower_mark_eV": -8.0, "upper_mark_eV": -7.6}, "Al 3p": {"electrons_per_atom": 2.2, "centre_eV": -3.32, "lower_mark_eV": -7.4, "upper_mark_eV": -1.0}}, "states_at_the_fermi_level_per_eV_per_atom": 0.25, "mean_states_per_eV_per_atom_in_ranges_from_the_fermi_level": {"−1.5 to 0 eV": 1.21, "−0.3 to 0 eV": 0.32, "0 to 0.3 eV": 0.27, "0 to 1.5 eV": 0.41}, "shares_at_the_fermi_level_percent": {"Al 3p": 43, "Eu 4f": 22, "Eu 5d": 20, "the rest": 14}, "states_at_the_fermi_level_per_eV_per_atom_of_its_element": {"Eu 5d": 0.25, "Eu 4f": 0.28, "Zn 3d": 0.006, "Al 3p": 0.15}}, "ground_state": {"method": "r²SCAN", "program": "our DFT code", "energy_above_hull_meV_per_atom": 0, "magnetic_order": "ferromagnetic"}, "notes_on_the_results": {"notes": ["Within 1.5 eV of the Fermi level the density of states, per eV and atom and averaged over about 0.1 eV, is highest (5.34) at −0.50 eV. It stays above half of that from −0.62 to −0.38 eV. Within 1.5 eV of the Fermi level it is lowest (0.25) at the Fermi level."]}, "run_times": {"this_property": ["Our DFT code, r²SCAN single point with density of states (10 atoms, 256 k-points, 1,350-point k-mesh for the density of states, spin-polarised): 66 s on 16 vCPUs (Intel Xeon)."]}}